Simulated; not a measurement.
{"fragment": "CCH2CH2CH(O)CHC", "formula": "C6H6O", "face": "W(110)", "about": "Part of a network of reactions for the thermal atomic layer deposition of W on itself. The slab was cut from the crystal at rev-vdW-DF2's lattice (a = 3.172 Å), and is 6.7 Å thick, with its lowest 50% of atoms held. In rev-vdW-DF2's tests of this slab with Cl, CO and an adatom, a finer k-mesh than the energies' moved an energy of adsorption by up to 0.04 eV (2.1%), a wider cell (where the site was the same) by 0.010 eV (0.5%), and more held layers by 0.02 eV (0.8%), where the percentages are of those energies' mean size.", "method": "Plane-wave PAW DFT. rev-vdW-DF2 made the structures and vibrations, from starts that learned potentials proposed, and r²SCAN+rVV10, optB88-vdW and RPBE are single points on those structures. optB88-vdW is close kin to rev-vdW-DF2, so their agreement shows little, and RPBE has no dispersion, so it binds large fragments too weakly. A star marks what is adsorbed. Each fragment is alone in its cell on a clean face, where a film that grows is crowded and rough. Energies are electronic, with no zero-point energy unless they say so. The slab is W64, with its lowest 32 atoms held, in a cell of 1.14 nm² by 25 Å, with a dipole correction. Its k-mesh is 3×3 for structures and 3×3 for energies, which are extrapolated from a Gaussian smearing of 0.2 eV. Each energy had a search for lower electronic states. rev-vdW-DF2's also tested for a magnet, and the other methods have spin only where it found one. Free molecules and solids were relaxed in rev-vdW-DF2 too, in cells and meshes of their own, and each method has one cutoff for them and the slab. Atoms count as bonded within 1.22 times the sum of their covalent radii plus 0.1 Å, and hollows of different stacking aren't told apart. Wavenumbers are with the slab held still, so by the reduced mass the stretch of a bond to one of its atoms is too low, by up to about half where that atom is much the lighter.", "search": "The learned potential PET-MAD relaxed 112 starts, which were made by docking it at random sites. It then tried 96 changes to the lowest. Another learned potential relaxed 144 more starts. DFT relaxed 5 of the proposed structures.", "known_errors": ["Against 9 binding energies of H, O and small molecules on Ru, Rh and Ir, derived from measurements, the mean absolute error was 0.33 eV (29% of the mean size) in rev-vdW-DF2, 0.49 (43%) in r²SCAN+rVV10, 0.33 (29%) in optB88-vdW and 0.29 (25%) in RPBE. In rev-vdW-DF2, all of them were too strong. RPBE's error is mostly that of NH₃ and two alkanes, which it binds too weakly or not at all. In rev-vdW-DF2, 7 differences between them of over 0.2 eV (0.61 on average) were 25% off, and 100% had the right sign. So rev-vdW-DF2 missed our pass mark (0.2 eV and 25%, with differences under 50% off and 85% right in sign). Trends between faces are barely tested. No measured case had a halogen, a precursor or a large ligand, or was on Mo or a compound.", "A random 75 early fragments were searched again, about three times as hard and from another seed. In rev-vdW-DF2 that found a state over 0.1 eV lower (3% of a mean formation energy) in 6 of them, by at most 0.8 eV. The larger ones among them had had about 50 to 65 starts on PET-MAD, where later ones have 112."], "first_starts_that_became_something_else_on_PET-MAD": {"CCH2CH2C(O)CHC* + H*": 9, "cyclo[CCCH2CH2CH(O)CH]*": 6, "CCH2CH2CHO* + CHC*": 6, "CHCHCH2CH(O)CHC*": 5, "others": 20}, "formation_energy_eV": {"reaction": "6 CH4(g) + H2O(g) → CCH2CH2CH(O)CHC* + 10 H2(g)", "rev-vdW-DF2": 2.98, "r²SCAN+rVV10": 3.29, "optB88-vdW": 3.08, "RPBE": 5.53, "range": "2.55 eV, 69% of their mean size (0.31 eV without RPBE)", "signs": "agree"}, "in_rev-vdW-DF2": {"bonded": "C to 3 W (×2); C to 1 W (×2); O to 2 W; H to 1 W", "bonds_to_the_slab_Å": {"C1–W(s)": [2.06, 2.19, 2.21], "C2–W(s)": [2.34], "O6–W(s)": [2.09, 2.14], "C10–W(s)": [2.56], "H12–W(s)": [2.12], "C13–W(s)": [2.04, 2.12, 2.35]}, "own_bonds_Å": {"C1–C2": 1.43, "C2–C4": 1.51, "C4–O6": 1.45, "C4–C7": 1.53, "C7–C10": 1.54, "C10–H12": 1.16, "C10–C13": 1.5}, "bader_charge_e": -2.61, "bader_charges_e": {"C1": -0.91, "C2": -0.18, "C4": 0.45, "O6": -1.09, "C7": 0.05, "C10": 0.01, "C13": -1.0}, "work_function_eV": {"clean": 5.02, "with_it": 4.25}, "d_band_centre_of_the_bonded_atoms_when_clean_eV": 0.0, "largest_move_of_a_slab_atom_Å": 0.12, "wavenumbers_cm-1": "134 171 223 253 303 328 334 364 396 419 489 510 549 643 665 776 785 842 866 916 1013 1050 1101 1141 1164 1213 1226 1262 1291 1309 1336 1408 1453 2316 2852 2924 2938 2974 2994", "poses_and_their_eV_above_it_on_the_structures_mesh": [["C to 3 W (×2); C to 1 W (×2); O to 2 W; H to 1 W", 0.0], ["C to 3 W (×2); C to 1 W; O to 2 W", 0.01], ["C to 3 W; C to 1 W; O to 3 W; C to 4 W", 0.18], ["C to 3 W; C to 1 W; O to 3 W; C to 4 W", 0.2], ["C to 3 W; C to 1 W; O to 2 W; C to 4 W", 0.23]], "structure_Å": "C1 0.00 0.00 1.34; C2 0.68 -0.88 2.23; H3 1.44 -0.48 2.92; C4 -0.10 -2.07 2.75; H5 -0.78 -1.70 3.55; O6 -1.01 -2.47 1.69; C7 0.65 -3.26 3.35; H8 -0.11 -3.98 3.71; H9 1.17 -2.88 4.25; C10 1.67 -4.05 2.51; H11 2.26 -4.70 3.17; H12 2.46 -3.27 2.16; C13 1.14 -4.81 1.33; W(s) -1.44 -1.10 0.10; W(s) 1.44 -1.04 0.03; W(s) 0.42 1.56 0.06; W(s) -0.48 -3.68 0.06; W(s) 2.32 -3.58 0.07; W(s) 0.41 -6.24 0.07"}, "run_times": ["a search for a fragment's poses with the learned potential PET-MAD (77 atoms): 404 s on 16 vCPUs (AMD EPYC).", "relaxations with a learned potential, and not DFT (77 atoms): 29 s on one shared H100.", "rev-vdW-DF2 relaxation of a slab, 6 runs (64 to 77 atoms): 78 to 669 s each on 16 vCPUs (AMD EPYC, Intel Xeon).", "rev-vdW-DF2 single point on a slab, with a search for lower electronic states, 4 runs (64 to 77 atoms): 122 to 354 s each on 16 vCPUs (AMD EPYC, Intel Xeon).", "r²SCAN+rVV10 single point on a slab, with a search for lower electronic states, 2 runs (64 to 77 atoms): 151 to 338 s each on 16 vCPUs (AMD EPYC, Intel Xeon).", "optB88-vdW single point on a slab, with a search for lower electronic states, 2 runs (64 to 77 atoms): 45 to 59 s each on 16 vCPUs (AMD EPYC).", "RPBE single point on a slab, with a search for lower electronic states, 2 runs (64 to 77 atoms): 29 to 51 s each on 16 vCPUs (AMD EPYC).", "rev-vdW-DF2 force constants of an adsorbate by finite differences in the DFT code, 3 runs (77 atoms): 634 to 805 s each on 16 vCPUs (AMD EPYC)."]}